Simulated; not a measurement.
{"material": "amorphous Ta₅₉Al₂₈Bi₁₃ oxide", "family": "optical oxide films and glasses", "design": {"base": "Ta", "second": "Al", "second_percent": 28, "third": "Bi", "third_percent": 13, "fourth": null, "fourth_percent": 0}, "nominal_atomic_percent": {"Al": 9.06, "Bi": 4.21, "O": 67.64, "Ta": 19.09}, "method": "One cell of this glass, which learned potentials quenched from the melt and DFT then relaxed. One cell's values scatter about the glass's. Springs kept the hot anions from pairing. So fast a quench leaves more disorder than a real glass has, and the composition may really crystallise or unmix. VASP then calculated the cells in r²SCAN+rVV10 at one k-point, without spin. A cell counts as relaxed if no force is over 0.15 eV/Å. A learned potential proposes how the ions follow a strain or a field, and directions in which it slides are pinned. That can leave one cell's modulus a fifth too high. The moduli are Voigt's averages, an upper bound. Neighbours are counted within 1.32 times the cation's usual distance to its three nearest anions, and their means are over the cations. The mean bond length averages each kind of bond's median. The formation energy is from the elements' crystals and molecules, whose runs had their own cutoff and k-meshes, with no correction. The electrons' responses are plain r²SCAN's. The spectrum is of independent electrons on a finer mesh, with the empty bands raised by HSE06's shift. Tauc's line is fitted where α is 30,000 to 200,000 per cm, and no gap is given where it ends well below the cells' lowest transitions. The index is at 633 nm, from ε∞ in a finite field, with that spectrum's dispersion.", "check_against_measurements": {"summary": "Against measurements on dense films and bulk glasses of oxides and oxynitrides, this method's mean error, and its root-mean-square error in a change, were: density 1% low and 5% (45 cases); Young's modulus 18% low and 21% (29 cases); index 1% high and 3% (34 cases); dielectric constant κ 3% low and 37% (76 cases); Tauc gap 13% low and 23% (31 cases, and 1 with no value). Over amorphous materials of all sorts, they were 1% high and 2% for 50 bond lengths, and 1% high and 13% for 53 coordination numbers. No formation energy or thermal conductivity was compared.", "properties": {"density": {"bar": "met", "least_change_taken_as_resolved": "12%"}, "Young's modulus": {"bar": "missed, with an error in a change of 21% (23% among films), against a bar of 11% and 64% for predicting no change", "least_change_taken_as_resolved": "26%"}, "refractive index": {"bar": "missed, with an error in a change of 4.1% among films, against a bar of 3.5% and 19% for predicting no change", "least_change_taken_as_resolved": "7%"}, "dielectric constant κ": {"bar": "missed, with an error in a change of 37% (45% among films), against a bar of 15% and 90% for predicting no change", "least_change_taken_as_resolved": "57%"}, "Tauc gap": {"bar": "missed, with an error in a change of 23%, against a bar of 9% and 39% for predicting no change", "least_change_taken_as_resolved": "26%"}, "mean bond length": {"bar": "missed, with an error in a change of 2.7% among films, against a bar of 2% and 22% for predicting no change", "least_change_taken_as_resolved": "4%"}, "mean coordination number": {"bar": "missed, with an error in a change of 13% (15% among films), against a bar of 10% and 69% for predicting no change", "least_change_taken_as_resolved": "17%"}}}, "atoms_in_the_cell": {"Al": 9, "Bi": 4, "O": 67, "Ta": 19}, "density_g_per_cm3": 7.072, "youngs_modulus_gpa": 98.204, "mean_coordination": 5.469, "mean_bond_length_angstrom": 1.989, "formation_energy_ev_per_atom": -2.92, "static_dielectric_constant": 17.698, "refractive_index": 2.061, "tauc_gap_ev": 4.34, "bulk_modulus_gpa": 79.718, "shear_modulus_gpa": 37.926, "electronic_dielectric_constant": 4.084, "hse06_gap_between_levels_at_gamma_ev": 4.299, "failures": [], "structure_from_the_learned_potential": {"cubic_cell_side_angstrom": 10.997, "positions_angstrom": {"Al": [[5.333, 9.312, 7.425], [9.959, 10.741, 2.205], [6.849, 1.577, 4.726], [1.668, 5.399, 8.745], [9.856, 4.17, 8.644], [9.387, 10.784, 5.877], [1.334, 3.749, 4.298], [3.495, 4.547, 6.388], [5.549, 3.188, 8.244]], "Bi": [[5.308, 3.866, 0.693], [10.652, 7.579, 10.932], [7.832, 8.434, 1.649], [4.875, 10.362, 2.834]], "O": [[8.688, 0.049, 7.548], [0.061, 2.69, 4.922], [7.563, 0.66, 10.302], [8.208, 0.601, 4.952], [8.14, 10.672, 2.252], [5.008, 4.212, 9.634], [5.482, 1.831, 0.279], [3.208, 5.428, 7.889], [1.121, 7.062, 8.68], [3.128, 3.469, 1.256], [3.731, 5.54, 4.969], [9.669, 8.22, 8.371], [1.889, 3.943, 5.957], [4.239, 3.059, 6.968], [7.664, 3.052, 1.023], [3.968, 8.686, 1.683], [5.26, 1.049, 5.455], [3.91, 10.291, 7.197], [0.634, 0.675, 2.32], [1.173, 7.595, 6.0], [7.178, 2.462, 8.284], [1.63, 1.529, 8.202], [1.851, 7.16, 0.836], [10.452, 10.384, 3.931], [6.136, 9.867, 8.881], [5.975, 10.537, 0.947], [9.464, 3.127, 10.034], [10.351, 0.493, 9.675], [6.638, 6.411, 9.424], [2.311, 1.384, 5.796], [1.425, 9.505, 10.632], [5.845, 4.885, 7.321], [8.04, 8.418, 3.979], [2.257, 7.813, 3.737], [9.813, 5.76, 9.525], [10.962, 0.664, 6.101], [4.987, 7.584, 7.412], [7.151, 3.222, 5.349], [9.138, 5.351, 4.911], [8.436, 6.379, 2.212], [10.661, 7.463, 3.495], [0.637, 3.235, 1.126], [1.24, 9.886, 8.011], [3.876, 10.131, 10.293], [10.78, 5.674, 1.174], [6.344, 1.508, 2.974], [5.223, 7.956, 3.98], [2.055, 2.345, 3.492], [9.462, 1.317, 1.263], [1.025, 5.063, 3.239], [10.265, 9.134, 5.992], [3.979, 7.213, 10.007], [0.558, 4.204, 8.067], [1.986, 1.22, 10.769], [4.818, 1.393, 8.626], [8.46, 7.713, 10.525], [7.742, 7.106, 6.82], [9.878, 2.536, 7.638], [9.904, 9.114, 1.417], [1.919, 10.19, 4.464], [8.53, 4.938, 7.713], [3.45, 0.586, 1.99], [6.355, 9.457, 6.041], [9.518, 3.859, 2.702], [1.915, 4.97, 10.409], [6.482, 5.948, 4.86], [3.54, 5.778, 2.073]], "Ta": [[6.857, 7.871, 5.209], [0.351, 8.357, 7.535], [9.839, 5.698, 3.148], [0.943, 0.799, 4.343], [8.615, 1.365, 8.784], [1.108, 0.133, 9.51], [3.057, 8.475, 0.087], [0.66, 2.495, 6.855], [2.157, 1.826, 1.544], [5.426, 0.139, 10.032], [8.397, 6.795, 8.756], [4.96, 6.189, 8.618], [3.755, 6.808, 3.624], [9.694, 3.136, 0.968], [7.281, 1.14, 1.325], [7.549, 4.902, 5.971], [3.938, 1.088, 6.719], [1.75, 5.159, 1.237], [0.603, 8.674, 4.509]]}}, "structure_relaxed_by_dft": {"cubic_cell_side_angstrom": 10.948, "positions_angstrom": {"Al": [[5.317, 9.276, 7.42], [9.922, 10.759, 2.156], [6.787, 1.577, 4.707], [1.656, 5.384, 8.677], [9.798, 4.149, 8.583], [9.327, 10.741, 5.853], [1.353, 3.738, 4.26], [3.537, 4.544, 6.328], [5.503, 3.15, 8.229]], "Bi": [[5.31, 3.897, 0.722], [10.59, 7.524, 10.877], [7.806, 8.431, 1.638], [4.912, 10.321, 2.886]], "O": [[8.658, 0.038, 7.532], [0.071, 2.693, 4.883], [7.543, 0.664, 10.284], [8.143, 0.601, 4.94], [8.113, 10.667, 2.249], [4.955, 4.196, 9.595], [5.486, 1.841, 0.292], [3.19, 5.406, 7.827], [1.131, 7.049, 8.662], [3.13, 3.443, 1.241], [3.751, 5.534, 4.902], [9.637, 8.205, 8.38], [1.92, 3.927, 5.909], [4.208, 3.03, 6.948], [7.625, 3.143, 1.012], [3.935, 8.583, 1.752], [5.209, 1.031, 5.427], [3.88, 10.23, 7.198], [0.659, 0.639, 2.263], [1.088, 7.493, 5.944], [7.137, 2.451, 8.255], [1.682, 1.522, 8.13], [1.776, 7.067, 0.869], [10.392, 10.365, 3.902], [6.138, 9.82, 8.868], [5.976, 10.492, 0.97], [9.406, 3.125, 9.98], [10.347, 0.518, 9.646], [6.603, 6.311, 9.412], [2.284, 1.374, 5.738], [1.405, 9.43, 10.59], [5.778, 4.859, 7.255], [8.049, 8.423, 3.972], [2.243, 7.755, 3.732], [9.779, 5.742, 9.464], [10.9, 0.677, 6.065], [4.963, 7.559, 7.417], [7.089, 3.219, 5.301], [9.116, 5.373, 4.94], [8.381, 6.333, 2.219], [10.631, 7.438, 3.367], [0.663, 3.154, 1.132], [1.249, 9.853, 7.934], [3.879, 10.013, 10.289], [10.626, 5.435, 1.101], [6.297, 1.534, 2.96], [5.224, 7.973, 3.96], [2.05, 2.329, 3.454], [9.415, 1.43, 1.296], [1.014, 5.043, 3.194], [10.199, 9.097, 5.954], [3.939, 7.125, 10.022], [0.542, 4.212, 7.982], [2.095, 1.199, 10.666], [4.785, 1.376, 8.619], [8.372, 7.681, 10.49], [7.699, 7.097, 6.815], [9.836, 2.524, 7.599], [9.86, 9.134, 1.358], [1.903, 10.123, 4.437], [8.463, 4.922, 7.683], [3.447, 0.531, 2.0], [6.324, 9.447, 6.023], [9.462, 3.803, 2.796], [1.891, 4.915, 10.325], [6.46, 5.951, 4.812], [3.547, 5.726, 2.016]], "Ta": [[6.844, 7.87, 5.183], [0.337, 8.319, 7.486], [9.79, 5.663, 3.171], [0.927, 0.798, 4.308], [8.591, 1.37, 8.762], [1.144, 0.114, 9.454], [3.023, 8.396, 0.144], [0.678, 2.498, 6.808], [2.167, 1.772, 1.51], [5.409, 0.125, 10.03], [8.34, 6.771, 8.727], [4.913, 6.147, 8.616], [3.765, 6.804, 3.548], [9.651, 3.305, 0.979], [7.29, 1.198, 1.321], [7.478, 4.886, 5.956], [3.887, 1.078, 6.714], [1.748, 5.05, 1.21], [0.584, 8.626, 4.459]]}}, "run_times": ["melt and quench on the learned potential PET-MAD-S 1.6 (with VASP's single points, to correct its pressure), 6 runs (98 to 99 atoms): 3,239 to 3,621 s each on 4 vCPUs (Intel Xeon).", "r²SCAN+rVV10 relaxation in VASP, 6 runs (98 to 99 atoms): 414 to 1,096 s each on 16 vCPUs (AMD EPYC, Intel Xeon).", "r²SCAN response to a field in VASP, 4 runs (99 atoms): 1,147 to 2,646 s each on 16 vCPUs (AMD EPYC, Intel Xeon).", "r²SCAN response to a field in VASP (again, by damped steps, as the Born charges had missed their sum rule), 4 runs (99 atoms): 1,669 to 3,709 s each on 16 vCPUs (AMD EPYC, Intel Xeon).", "r²SCAN+rVV10 force constants in VASP, 4 runs (99 atoms): 473 to 746 s each on 16 vCPUs (AMD EPYC, Intel Xeon).", "r²SCAN+rVV10 elastic constants in VASP, 6 runs (98 to 99 atoms): 719 to 1,273 s each on 16 vCPUs (AMD EPYC, Intel Xeon).", "HSE06 levels in VASP, 4 runs (99 atoms): 192 to 308 s each on 16 vCPUs (AMD EPYC, Intel Xeon).", "r²SCAN optical spectrum in VASP, 4 runs (99 atoms): 426 to 848 s each on 16 vCPUs (AMD EPYC, Intel Xeon)."]}